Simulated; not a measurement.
{"formula": "ReTe2", "space_group": "P-1", "property": "effective masses", "method": {"name": "r²SCAN+rVV10 without spin–orbit coupling or phonons, as the bare bands' conductivity masses, averaged over each edge's carriers at 300 K", "program": "The DFT code and BoltzTraP2 26.3.1", "known_error": "In our tests against HSE06 with spin–orbit coupling, r²SCAN's mean masses were 8% off for the electrons of 12 semiconductors and 13% off for the holes of nine, which were mostly too light."}, "notes": ["A carrier's mass is the harmonic mean over directions.", "The distance to the next band is the least at one k-point, among the states within 0.1 eV of the edge.", "Spin–orbit coupling on its heavy atoms can change the masses markedly.", "Coordinates of k are in the reciprocal axes of the conventional cell.", "The remaining notes are on the crystal's structure and ground state.", "Without spin–orbit coupling, a narrow gap in r²SCAN+rVV10 of a compound of Sb, Te, Hg or Tl can be too wide as well as too narrow."], "values": {"electron_mass_mₑ": 1.1, "electron_masses_by_direction_mₑ": {"at 8° from [110]": 0.63, "at 9° from [1−10]": 1.3, "at 12° from the normal to the ab plane": 2.1}, "electron_mass_within_layers_mₑ": 0.86, "electron_density_of_states_mass_mₑ": 1.8, "effective_density_of_conduction_states_at_300_K_per_cm3": 6e+19, "conduction_bottom_at": "near k = (−0.27, 0.4, 0.16)", "distance_to_the_next_conduction_band_eV": 0.26, "hole_mass_mₑ": 0.69, "hole_masses_by_direction_mₑ": {"at 14° from [01−1]": 0.41, "at 14° from a": 0.84, "at 24° from [1−1−1]": 1.4}, "hole_mass_within_layers_mₑ": 0.96, "hole_density_of_states_mass_mₑ": 1.5, "effective_density_of_valence_states_at_300_K_per_cm3": 4.6e+19, "valence_top_at": "near k = (0.3, 0.17, 0.13)", "distance_to_the_next_valence_band_eV": 0.28}, "structure": {"cell": {"a": 7.047, "b": 7.173, "c": 7.476, "alpha": 71.29, "beta": 76.75, "gamma": 60.98}, "sites": [["Re", "2i", 0.0109, 0.2981, 0.0035], ["Re", "2i", 0.4241, 0.3204, 0.0112], ["Te", "2i", 0.1128, 0.359, 0.2929], ["Te", "2i", 0.1659, 0.85, 0.185], ["Te", "2i", 0.3411, 0.6799, 0.7449], ["Te", "2i", 0.3784, 0.1228, 0.7865]], "relaxed_in": "r²SCAN+rVV10", "starting_structure": "a calculated one from the Materials Project"}, "ground_state": {"method": "r²SCAN+rVV10", "program": "dft", "energy_above_hull_meV_per_atom": 60, "magnetic_order": "none"}, "run_times": {"this_property": ["r²SCAN+rVV10 single point with band energies, 6 runs (12 atoms, 100 k-points): from 7 s (bands at 2 k-points) to 29 s (bands at 320 k-points) on 16 vCPUs (AMD EPYC), summing to 1.8 min.", "BoltzTraP2, band interpolation and Boltzmann transport (12 atoms, 5 bands, 581 irreducible k-points): 8 s on 4 vCPUs (AMD EPYC).", "Together these used 29 vCPU-minutes."]}}